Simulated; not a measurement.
{"formula": "InAlSb2", "space_group": "R3m", "property": "self-trapping of a carrier as a small polaron", "of": {"carrier": "hole"}, "method": {"name": "r²SCAN+rVV10 supercell at one k-point, searched from several distortions in PBEsol, with the carrier's self-interaction avoided by taking its energy from an orbital of the distorted, neutral cell and its forces from a run with a twentieth of it", "program": "VASP 6.6.1, with our DFT code for the permittivities", "known_error": "In 34 cases in oxides and halides, of which only three were free holes, it agreed with measurement on whether a carrier traps itself."}, "notes": ["A starting distortion around a single atom was calculated for Sb and In, and for no other element.", "The values leave out spin–orbit coupling.", "The remaining notes are on the crystal's structure and ground state.", "Without spin–orbit coupling, a narrow gap in r²SCAN+rVV10 of a compound of Sb, Te, Hg or Tl can be too wide as well as too narrow.", "With spin–orbit coupling a gap in r²SCAN+rVV10 is usually too narrow, so it needn't be nearer the real one than the gap without."], "structure": {"cell": {"a": 4.48, "c": 21.959}, "sites": [["In", "3a", 0, 0, 0], ["Al", "3a", 0, 0, 0.4989], ["Sb", "3a", 0, 0, 0.1285], ["Sb", "3a", 0, 0, 0.6199]], "relaxed_in": "r²SCAN+rVV10", "starting_structure": "a calculated one from the Alexandria database"}, "values": {"trapping_energy_eV": 0.0}, "ground_state": {"method": "r²SCAN+rVV10", "program": "our DFT code", "energy_above_hull_meV_per_atom": 15, "magnetic_order": "none"}, "notes_on_the_results": {"notes": ["The supercell has 48 atoms, and its images lie 11.9 Å apart. In that cell, at one mean-value k-point, away from Γ, VASP relaxed three starting distortions with PBEsol, in which none bound the hole, and then the likeliest of them with r²SCAN+rVV10. In r²SCAN+rVV10, at that k-point, the undistorted cell's highest filled orbital is 78% on Sb and 19% on In, counting only what lies within spheres about the atoms.", "No self-trapped hole was found. From the likeliest starting structure it spread too far to count as localised in both functionals, even when the forces that it exerts on the atoms were artificially increased. So the trapping energy is given as 0. A large polaron, wider than the cell, isn't ruled out.", "The remaining notes are on the crystal's structure and ground state.", "The crystal lies 15 meV per atom above another structure of this formula, one from Alexandria in space group I-42d."]}, "run_times": {"this_property": ["Our DFT code, r²SCAN single point, 2 runs (4 atoms): 4 s (108 k-points) and 7 s (338 k-points) on 4 vCPUs (AMD EPYC).", "Our DFT code, r²SCAN single point with band energies, 2 runs (4 atoms, 196 k-points): 6 s (bands at 3 k-points) and 10 s (bands at 98 k-points) on 4 vCPUs (AMD EPYC).", "Our DFT code, r²SCAN DFPT Γ-point phonons, permittivity and Born charges with their ground state (4 atoms, 196 k-points, 9×9×9 k-mesh for the density and further k-points of its own for the field's response): 57 s on 16 vCPUs (AMD EPYC)."]}}